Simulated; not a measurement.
{"material": "amorphous Zr₄₀Cu₃₅Al₁₅Ni₁₀", "nominal_atomic_percent": {"Al": 15, "Cu": 35, "Ni": 10, "Zr": 40}, "how_its_cells_were_made": "The learned potential PET-MAD-S 1.6 cooled 6 melts of about 100 atoms (starting temperature 2000 to 2300 K) at 22 to 26 K/ps, with its pressure corrected to DFT's, to 45% of their starting temperature, and then to 300 K in a few ps. VASP, in r²SCAN at one k-point, without spin, then relaxed each glass's atoms and volume at 0 K. So fast a quench leaves more disorder than a real glass has, and the composition may really crystallise or unmix.", "cell": "Number 2 of 6. One cell's values scatter about the glass's.", "atoms_in_the_cell": {"Al": 15, "Cu": 35, "Ni": 10, "Zr": 40}, "structure": {"method": "A learned potential's quench, relaxed in r²SCAN by VASP.", "cubic_cell_side_angstrom": 11.851, "positions_angstrom": {"Al": [[7.44, 9.03, 6.01], [1.3, 2.3, 0.36], [2.91, 6.84, 0.77], [0.99, 3.96, 8.11], [11.28, 6.19, 7.83], [10.65, 6.28, 3.52], [6.45, 0.84, 3.73], [10.52, 11.44, 1.66], [3.63, 7.87, 8.38], [7.94, 4.91, 3.35], [7.84, 10.22, 1.09], [5.99, 1.01, 6.42], [5.25, 3.9, 8.51], [3.91, 3.8, 3.56], [0.59, 9.2, 11.07]], "Cu": [[1.2, 0.43, 2.11], [0.62, 11.64, 11.7], [9.05, 7.32, 7.28], [7.11, 7.0, 11.06], [9.16, 5.28, 8.87], [1.91, 9.38, 5.92], [5.73, 10.77, 2.27], [5.41, 5.86, 4.12], [7.65, 9.46, 10.5], [1.91, 7.01, 6.67], [7.18, 5.05, 7.59], [9.0, 3.05, 11.06], [11.07, 10.76, 9.82], [10.82, 1.74, 0.54], [3.2, 5.71, 4.99], [7.14, 4.74, 10.16], [5.1, 8.86, 10.04], [10.44, 8.85, 2.95], [10.21, 11.54, 5.84], [4.35, 1.57, 4.55], [2.32, 5.5, 2.71], [10.84, 1.25, 3.49], [3.58, 3.81, 0.99], [7.01, 6.6, 5.7], [1.4, 4.81, 0.52], [6.0, 3.0, 2.44], [0.45, 9.7, 1.69], [9.09, 5.57, 11.33], [3.97, 7.54, 2.92], [4.96, 5.8, 6.82], [2.02, 1.02, 4.39], [2.1, 1.5, 8.34], [10.06, 9.47, 0.2], [10.42, 3.38, 7.87], [8.76, 7.55, 4.36]], "Ni": [[6.79, 0.72, 1.18], [7.34, 0.12, 8.95], [3.06, 0.91, 11.15], [2.86, 8.38, 10.73], [3.08, 5.31, 8.09], [5.83, 10.65, 5.01], [7.89, 11.46, 6.41], [7.71, 4.28, 0.96], [9.79, 0.71, 8.15], [10.42, 3.69, 4.02]], "Zr": [[10.35, 4.27, 1.51], [2.86, 10.04, 0.88], [0.71, 8.83, 8.2], [8.84, 0.3, 10.98], [10.92, 8.31, 5.7], [2.86, 3.51, 10.18], [7.9, 2.51, 8.41], [11.35, 4.47, 10.49], [0.6, 5.11, 5.4], [11.71, 7.03, 0.88], [3.31, 11.62, 6.43], [8.55, 2.0, 2.14], [3.86, 1.26, 1.81], [1.07, 3.13, 3.06], [9.14, 10.08, 8.11], [6.17, 3.67, 5.47], [0.36, 10.79, 4.19], [0.02, 2.09, 6.0], [9.33, 4.98, 5.95], [3.62, 10.39, 3.7], [1.47, 6.47, 9.88], [11.68, 1.62, 9.69], [5.98, 2.65, 11.39], [8.61, 10.8, 3.9], [4.63, 5.98, 10.42], [1.47, 7.84, 3.75], [5.7, 10.38, 7.88], [3.12, 3.16, 6.44], [0.37, 11.43, 7.41], [8.73, 1.93, 5.39], [10.05, 7.68, 10.0], [4.42, 8.22, 5.7], [5.45, 8.44, 0.68], [2.73, 10.75, 9.57], [5.59, 5.54, 1.5], [5.57, 11.35, 11.21], [8.62, 7.31, 1.43], [4.68, 1.17, 8.93], [6.74, 7.52, 8.46], [6.45, 8.38, 3.41]]}}, "density": {"method": "The volume that VASP's r²SCAN gave after the learned potential's quench.", "known_error": "Against 31 measured amorphous metals it was 3% high on average, and its root-mean-square error in a change was 9%.", "g_per_cm3": 6.85}, "resistivity": {"method": "Calculated by the Kubo–Greenwood formula, in r²SCAN without spin, by our plane-wave PAW DFT code, at 500 eV on a shifted 3×3×3 mesh. The formula's delta function is broadened to a half-width of 0.1 eV at 1/e of its height. The conductivity is averaged over the axes. The structure is VASP's relaxed one, with no thermal motion, so the temperature enters only by the Fermi function. Spin–orbit coupling, localisation beyond the cell, and a real sample's impurities, voids and surfaces are left out.", "known_error": "It narrowly missed our bar on 93 measured amorphous metals with under 40% of Mn, Fe and Co. It was about 10% low on average, and the root-mean-square error of the logarithm was 26% (32% among films), against 53% for one constant. By a split made afterwards, the 71 that are based on transition metals give 21% against 28%, with 83% of clearly different pairs in the right order, where our bar is 85%. All ten that measure over 300 µΩ cm came out at 0.4 to 0.7 of that. Only one of the 93 held nitrogen, and none was a boride or phosphide of an early transition metal.", "at_300_k_microohm_cm": 184.0, "at_other_broadenings_microohm_cm": {"0.05 eV": 195.0, "0.2 eV": 172.0, "0.4 eV": 165.0}, "notes_on_the_results": {"cautions": ["Among the checked alloys that were calculated at 100 to 200 µΩ cm, one constant did as well as this method (22%), so a small difference from another such alloy may not be real."]}}, "density_of_states": {"method": "Our sums over the same levels, in r²SCAN without spin, by our plane-wave PAW DFT code, each broadened by exp(−x²/s²) with s = 0.15 eV, and counting both spins.", "known_error": "It wasn't checked against measurements. A measured Sommerfeld coefficient is larger than the bare one, by the electrons' coupling to vibrations and spins.", "at_the_fermi_level_per_ev_and_atom": 0.7}, "run_times": ["r²SCAN ground state and Kubo–Greenwood sums in our DFT code (100 atoms): 241 s on 16 vCPUs (AMD EPYC)."]}